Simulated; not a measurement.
{"formula": "SrAg2Zn2", "space_group": "P4/nmm", "property": "plasma frequency and Fermi velocity", "method": {"name": "r²SCAN", "program": "The DFT code and BoltzTraP2 26.3.1", "known_error": "In our tests on 28 metals, its plasma frequencies missed the measured ones by 13% in the median and were mostly too high, most of all in the magnets Fe and FeSn, at 1.7 and 2.6 times the measured."}, "notes": ["BoltzTraP2 interpolated the bands from 600 irreducible k-points. The sums over the Fermi surface are at 300 K, without spin–orbit coupling. The plasma frequency is Drude's, unscreened. All electrons are taken to have one mean free path λ, which isn't calculated. Correlations that make electrons heavier are left out."], "values": {"plasma_frequency_eV": 5.56, "rms_fermi_velocity_1e5_m_per_s": 7.57, "resistivity_times_mean_free_path_1e-16_ohm_m2": 12.9, "lowest_plasma_frequency_eV": 4.62, "highest_plasma_frequency_eV": 5.98, "resistivity_times_mean_free_path_along_best_axis_1e-16_ohm_m2": 10.9, "resistivity_times_mean_free_path_along_worst_axis_1e-16_ohm_m2": 20.1}, "structure": {"origin_choice": 2, "cell": {"a": 4.597, "c": 10.273}, "sites": [["Sr", "2c", 0.25, 0.25, 0.2498], ["Ag", "2a", 0.75, 0.25, 0], ["Ag", "2c", 0.25, 0.25, 0.6249], ["Zn", "2b", 0.75, 0.25, 0.5], ["Zn", "2c", 0.25, 0.25, 0.8763]], "relaxed_in": "r²SCAN", "starting_structure": "a calculated one from the Alexandria database"}, "ground_state": {"method": "r²SCAN", "program": "dft", "energy_above_hull_meV_per_atom": 41, "magnetic_order": "none"}, "notes_on_the_results": {"notes": ["The plasma frequency is 5.98 eV in the ab plane and 4.62 along c, with a root mean square of 5.56. On their own k-mesh, these sums have 0.45 states per eV and atom at the Fermi level.", "The resistivity times λ is 10.9 × 10⁻¹⁶ Ω m² in the ab plane and 20.1 along c, with a harmonic mean of 12.9."]}, "run_times": {"this_property": ["r²SCAN single point with band energies (10 atoms, 196 k-points, bands at 50 k-points): 33 s on 4 vCPUs (Intel Xeon).", "r²SCAN single point with band energies, 6 runs (10 atoms, 196 k-points): from 7 s (bands at 105 k-points) to 40 s (bands at 320 k-points) on 16 vCPUs, summing to 1.9 min.", "BoltzTraP2, band interpolation and Boltzmann transport, 4 runs (10 atoms, 10 bands): from 11 s (252 irreducible k-points) to 19 s (50 irreducible k-points) on 4 vCPUs (AMD EPYC), summing to 56 s.", "Together these used 37 vCPU-minutes."]}}